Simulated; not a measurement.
{"formula": "LaTa3O9", "space_group": "C2/m", "property": "point defect", "of": {"defect": "Mg on La's site"}, "method": {"name": "HSE06 supercell at one k-point, with the atoms held where r²SCAN left them after a search in PBEsol, and corrected for its size", "program": "VASP 6.6.1, with our DFT code for the band gap and the permittivities, and pydefect 0.10.1 for the correction"}, "notes": ["Charges from +1 to −1 were calculated, in a supercell of 78 atoms whose images lie 9.7 Å apart. There, at one mean-value k-point, away from Γ, VASP relaxed nine defect structures with PBEsol, and then, with r²SCAN, the best at each charge that the defect held. A relaxation stops, often at its first step in the second functional, once it is predicted to gain under 4 meV more in the first or 8 meV in the second, and that gain is counted. One that runs out of steps may have up to 50 meV left. The size correction (after Kumagai and Oba) uses a static permittivity of 58 to 131 by axis.", "This Mg has no valence electron left to give once the defect's charge is −1, so at +1 the further holes are on the host's atoms. Only the nearest neighbours are listed, so longer bonds may be left out.", "In such a compound of Ta, HSE06's gap may be too wide as well as too narrow, and the levels' depths err with it.", "The remaining notes are on the crystal's structure and ground state.", "The gap in r²SCAN is typically 20 to 30% too narrow, by our tests."], "caution": "Some of these results are doubtful; see the notes after them.", "values": {"host_band_gap_eV": 3.79, "stable_charges": [1, -1], "transition_levels": [{"charges": "+1/-1", "above_valence_band_eV": 0.84, "below_conduction_band_eV": 2.95}]}, "structure": {"cell": {"a": 16.651, "b": 5.541, "c": 9.689, "beta": 125.02}, "sites": [["La", "4i", 0.1681, 0, 0.0008], ["Ta", "4i", 0.0846, 0, 0.2518], ["Ta", "4i", 0.2473, 0, 0.734], ["Ta", "4i", 0.424, 0, 0.26], ["O", "2a", 0, 0, 0], ["O", "2d", 0, 0.5, 0.5], ["O", "4i", 0.1656, 0, 0.4963], ["O", "4i", 0.3248, 0, 0.0004], ["O", "8j", 0.0091, 0.2406, 0.7673], ["O", "8j", 0.165, 0.2412, 0.233], ["O", "8j", 0.1734, 0.2495, 0.7703]], "relaxed_in": "r²SCAN", "starting_structure": "a calculated one from the Materials Project"}, "ground_state": {"method": "r²SCAN", "program": "our DFT code", "energy_above_hull_meV_per_atom": 16, "magnetic_order": "none"}, "notes_on_the_results": {"notes": ["VASP then ran HSE06 on four of the defect's structures and on the perfect cell, with the atoms held. Those are the states that were stable in r²SCAN or might become so, and the hybrid hasn't tested any other charge. The valence-band top is the perfect cell's highest level, moved by r²SCAN's step from its k-point to the true top, and the gap of 3.8 eV is HSE06's by our DFT code. These values leave out spin–orbit coupling, which narrows the ground state's gap by 0.05 eV.", "As the Fermi level rises through the gap, the defect's charge goes from +1 to −1. (+1/−1) lies 0.84 eV above the valence-band top and 2.95 eV below the conduction-band bottom. It takes more than one electron at once (negative U), and there the charge 0 lies 0.15 eV higher.", "Counting from the valence-band top, the study from r²SCAN's energies, in the same gap, has (+1/−1) at 0.76 eV.", "At a charge of −1, it has 5 O at 2.10 to 2.13 Å, where La had 12 O at 2.61 to 2.79 Å (of which 7 O are now 3.09 to 3.68 Å away), and lies 0.8 Å off the site. At a charge of +1, it has 6 O at 2.08 to 2.78 Å, where La had 12 O at 2.61 to 2.79 Å (of which 6 O are now 3.02 to 3.48 Å away), and lies 0.8 Å off the site, and one O atom has moved 1.3 Å towards the defect's site, and two O have formed a bond of 1.52 Å.", "At a charge of +1, HSE06 leaves a force of 1.1 eV/Å, net of any in the perfect cell, on an atom, so that state might gain up to some tenths of an eV by relaxing.", "The remaining notes are on the crystal's structure and ground state.", "The crystal lies 16 meV per atom above another structure of this formula, one built by analogy with a form of PrTa₃O₉, in space group P2_1/m.", "Another structure of this formula, a measured one (COD 1540895) in space group Pnma, lies 12 meV per atom below the crystal."], "on_the_method": {"known_error": "Only two deep acceptors' levels were checked, which were 0.06 and 0.13 eV deeper than measured."}}, "run_times": {"this_property": ["Our DFT code, r²SCAN single point (26 atoms, 36 k-points): 16 s on 4 vCPUs (AMD EPYC).", "Our DFT code, HSE06 single point with band energies (26 atoms, 36 k-points, bands at 4 k-points): 4.8 min on 16 vCPUs (AMD EPYC).", "Our DFT code, r²SCAN single point with band energies (26 atoms, 72 k-points, bands at 4 k-points): 10 s on 16 vCPUs (AMD EPYC).", "Our DFT code, r²SCAN DFPT Γ-point phonons, permittivity and Born charges with their ground state (26 atoms, 36 k-points, further k-points of its own for the field's response): 1.9 min on 16 vCPUs (AMD EPYC).", "Our DFT code, r²SCAN DFPT Γ-point phonons with their ground state (26 atoms, 108 k-points): 2.4 min on 16 vCPUs (AMD EPYC).", "pydefect, finite-size charge corrections, 20 runs: 2 to 4 s each on 4 vCPUs (AMD EPYC), summing to 47 s.", "Its runs, timed or not, include those on the perfect crystal, and the semilocal search for the defect's structures."]}}